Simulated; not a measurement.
{"formula": "Zr3FeC", "space_group": "Cmcm", "property": "relaxed structure and formation energy", "method": {"name": "r²SCAN", "program": "dft", "known_error": "On magnetic metals in our tests, it missed measured formation enthalpies by 0.08 eV per atom and volumes by 2% on average. Its competing phases and elements may have used any of our builds. Put on one zero, their energies agreed within 0.13 meV per atom in nine of ten, but about one magnetic run in fifty ended in another state."}, "notes": ["A learned potential took the relaxation's first steps, and DFT finished it. No distortion of lower symmetry was looked for, except any that an order of spins or orbitals brings, so the crystal may be unstable against one.", "The hull is built from a list of measured and predicted phases of these elements, in the same method. Most of those were relaxed by a learned potential and then loosely by DFT, which in a few left the potential's cell as it was.", "In our tests the cohesive energies of 22 transition metals missed by 0.4 eV per atom on average, and a compound carries its elements' errors in proportion.", "The states at the Fermi level are averaged over about 0.1 eV.", "A label such as Zr1 counts that element's sites, in the structure's order.", "Our list of phases has no other structure of this formula, so none was compared.", "r²SCAN puts the magnetic metals Cr, Fe and Co too low in energy beside many of their compounds, so one that has been made can seem unstable, most of all where that element is among its competing phases. In our tests, the formation energies of CoSb, Co₂P, Zr₂Co, HfCo₂, FeGe, FeSi and Cr₃Si lay about 0.1 to 0.2 eV per atom above measured ones, but those of Pt's alloys with Cr or Fe (CrPt₃, FePt, FePt₃ and Fe₃Pt) lay about as far below.", "r²SCAN can give a metal moments that are too large, or that the real one lacks, and can choose the wrong order."], "values": {"formation_energy_eV_per_atom": -0.389, "energy_above_hull_meV_per_atom": 115, "cohesive_energy_eV_per_atom": 6.26, "band_gap_eV": 0.0, "states_at_fermi_level_per_eV_per_atom": 0.67, "unenhanced_sommerfeld_coefficient_mJ_per_K2_per_mol_of_atoms": 1.58, "density_g_per_cm3": 6.58, "volume_Å3_per_atom": 17.23, "magnetic_order": "antiferromagnetic", "kind_of_order_is_decided_in_this_method": true, "net_moment_μB_per_formula_unit": 0.0, "dimensions_of_bonding": 3, "is_polar": false, "nearest_neighbours_Å": {"Zr–C": 2.31, "Zr–Fe": 2.7}, "neighbours": {"Zr1": "2 C at 2.33 Å (145° apart), 2 Fe at 2.70 Å and 10 Zr (4 at 3.25, 4 at 3.31 and 2 at 3.33 Å)", "Zr2": "2 C at 2.31 Å (92° apart), 3 Fe (2 at 2.81 and 1 at 3.03 Å) and 10 Zr at 3.20 to 3.42 Å", "Fe": "8 Zr (2 at 2.70, 4 at 2.81 and 2 at 3.03 Å)", "C": "6 Zr (4 at 2.31 and 2 at 2.33 Å) [CZr₆ octahedron]"}, "shortest_distances_of_other_pairs_Å": {"Fe–Fe": 3.33}, "lowest_mixture_of_other_formulas": [{"formula": "Zr2C", "space_group": "Fd-3m", "share_of_atoms": 0.6, "formation_energy_eV_per_atom": -0.741, "structure_is_by_analogy": true}, {"formula": "ZrFe2", "space_group": "Fd-3m", "share_of_atoms": 0.3, "formation_energy_eV_per_atom": -0.199, "structure_is_from": "the Materials Project"}, {"formula": "Zr", "share_of_atoms": 0.1}], "energy_above_that_mixture_meV_per_atom": 115}, "structure": {"cell": {"a": 3.334, "b": 11.626, "c": 8.889}, "sites": [["Zr", "4c", 0, 0.0597, 0.25], ["Zr", "8f", 0, 0.3697, 0.0577], ["Fe", "4c", 0, 0.7427, 0.25], ["C", "4a", 0, 0, 0]], "relaxed_in": "r²SCAN", "before_relaxation": {"source": "a calculated one from the Open Quantum Materials Database", "space_group": "Cmcm", "cell": {"a": 3.326, "b": 11.339, "c": 8.848}, "sites": [["Zr", "4c", 0, 0.0696, 0.25], ["Zr", "8f", 0, 0.3661, 0.0628], ["Fe", "4c", 0, 0.7493, 0.25], ["C", "4a", 0, 0, 0]]}}, "notes_on_the_results": {"notes": ["The formation energy is relative to ω-Zr (lower in r²SCAN than its usual form), ferromagnetic bcc Fe and graphite."]}, "run_times": {"relaxation_and_ground_state": ["The learned potential PET-OMat, first guess at the structure, which DFT may not use (10 atoms): 7 s on 4 vCPUs (AMD EPYC).", "r²SCAN single point, 4 runs (10 atoms): from 11 s (288 k-points, light settings) to 30 s (288 k-points, spin-polarised, light settings) on 4 vCPUs, summing to 84 s.", "r²SCAN single point, 13 runs (spin-polarised): from 8 s (10 atoms, 324 k-points, light settings) to 68 s (40 atoms, 72 k-points, light settings) on 16 vCPUs, summing to 5.5 min.", "r²SCAN relaxation, 2 runs (10 atoms, 288 k-points, spin-polarised): 24 s (5 steps) and 26 s (8 steps) on 16 vCPUs (AMD EPYC).", "r²SCAN single point with band energies (10 atoms, 576 k-points, bands at 242 k-points, spin-polarised): 2.0 min on 16 vCPUs (Intel Xeon).", "Together these used 2.3 vCPU-hours."]}}